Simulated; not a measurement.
{"reaction": "Al(NEtMe)3 + HF → AlF(NEtMe)2 + HNEtMe", "what": "Exchange of NEtMe in tris(ethylmethylamido)aluminium with HF, in the gas", "ligands": {"NEtMe": "ethylmethylamido"}, "about": "Each species is calculated as one uncharged molecule in vacuum, in its lowest form found, whatever its form in a real solid, liquid or vapour. Molecules are chosen to fill series, and some have never been made.", "series": ["Exchange of NEtMe in M(NEtMe)3 with HF, in the gas", "Exchange of X in AlX3 with HF, in the gas", "Exchange of NEtMe in Al(NEtMe)3 with a co-reactant, in the gas"], "method": {"program": "The DFT code, in Gaussian basis sets, with all electrons and scalar relativity (X2C).", "structures": "Shapes, conformers and spins were searched with the learned potential OrbMol-v2. The lowest few of each spin were then relaxed in PBE0-D3(BJ), which also gave the harmonic vibrations. That used x2c-TZVPPall on C and H, and the energies' basis on other atoms.", "energies": "Single points on those structures, each with a search for lower electronic states, in x2c-TZVPPall (quadruple zeta from K on) with added diffuse functions, and with no counterpoise correction. Open shells are unrestricted, and so is a singlet where that lowers it. Each species has the spin that is lowest in ωB97M-V, which is the main method. ωB97M(2) is a double hybrid.", "CCSD(T)": "On restricted Hartree–Fock orbitals, in x2c-TZVPPall, plus MP2's change on going to x2c-QZVPPall with added diffuse functions. Hf to Hg instead have cc-pwCVTZ-PP and cc-pwCVQZ-PP, with core potentials. The valence is correlated, with any shells just under it, and the rest is frozen. It isn't extrapolated to a complete basis.", "thermal_terms": "An ideal gas at 1 bar, of rigid rotors with PBE0-D3(BJ)'s unscaled harmonic vibrations. The entropy of modes under about 100 cm⁻¹ is damped by Grimme's formula. Only one conformer counts, so entropies and free energies of floppy molecules are rough. All the methods share these terms, and the spin–orbit shift.", "charges_and_bond_orders": "Intrinsic charges and spin populations come from the DFT code's own form of intrinsic atomic orbitals, and bond orders are Wiberg–Mayer indices in similar orbitals.", "spin_orbit_coupling": "Only degenerate radicals' first-order lowering is counted, from their PBE0 orbitals, or for a free atom from the DFT code's built-in PBE atom."}, "check_against_measurements": "This reaction counts as unchecked, as the check had too few cases like it. On 30 measured exchange enthalpies (nearly all the mean, per ligand, of replacing all of a centre's halides, methyls or hydrides with HF or water), ωB97M-V is off by a mean of 5 kJ/mol (11%), and passes the marks that were set beforehand.", "check_of_the_search": "Of 139 random reactions that were searched again, with 2.5 times the effort and other random starts, 0 of 263 species and 2 of 32 saddles came out over 4 kJ/mol lower. The largest fall in a barrier was 41 kJ/mol (13%). The reaction enthalpies moved by a mean of 0.1 kJ/mol (0.04%). That leaves out 1 whose repeat hadn't ended.", "products_less_reactants": {"enthalpy_at_298_K_kJ_per_mol": {"ωB97M-V": -107.3, "PBE0-D3(BJ)": -103.7, "r²SCAN-D4": -111.6, "ωB97M(2)": -107.6, "CCSD(T)": -107.1}, "agreement": "The 5 values agree on its sign. They span 8 kJ/mol, or 7% of ωB97M-V's.", "its_parts_kJ_per_mol": {"ωB97M-V electronic energy": -112.3, "spin–orbit shift": 0.0, "PBE0-D3(BJ) zero-point energy": 9.3, "heating to 298 K": -4.3}, "PBE0-D3(BJ)_entropy_at_298_K_J_per_mol_K": 40, "ωB97M-V_Gibbs_energy_at_1_bar_kJ_per_mol": {"298 K": -119, "500 K": -128, "700 K": -137}, "D3(BJ)_dispersion's_part_of_PBE0's_value_kJ_per_mol": 15.6}, "barrier": {"path": "One step, in the reactant's spin, in which one molecule of the co-reactant binds to the centre, and passes a hydrogen to the leaving ligand's donor atom. No other mechanism was searched, and one may be faster. Any complex of the two reactants isn't calculated here. Where a Lewis acid meets a base such as NH3 or H2O, the barrier from their complex can be higher by 100 kJ/mol or more.", "no_result": "In 32 tries the learned potential OrbMol-v2 found no saddle point that joins these reactants and products. That doesn't show that there is none."}, "species": [{"species": "Al(NEtMe)3", "name": "tris(ethylmethylamido)aluminium", "formula": "C9H24AlN3", "spin": "singlet", "starts_relaxed": {"by the learned potential": 48, "by DFT, until clearly higher": 2}, "in_PBE0-D3(BJ)": {"bonds_to_the_centre": [{"ligand": "NEtMe", "count": 3, "distances_Å": {"Al–N": 1.78}, "bond_order": 0.85, "relaxed_force_constant_N_per_m": 369, "ligand's_intrinsic_charge_e": -0.39}], "angles_degrees": {"N–Al–N": [119, 120, 121]}, "centre's_charge_e": {"intrinsic": 1.17, "Bader": 2.43}, "dipole_moment_D": 0.04, "highest_filled_level_eV": -5.9, "orbital_gap_eV": 5.63, "zero_point_energy_kJ_per_mol": 873.5, "entropy_at_298_K_J_per_mol_K": 578, "strongest_harmonic_infrared_bands_[cm⁻¹,km/mol]": [[1044, 327], [1230, 206], [2961, 243], [2973, 302], [3121, 128]], "atoms_Å": "Al 0.000 0.000 0.000; C -3.598 -1.353 0.358; C -2.723 -0.556 -0.600; N -1.341 -0.981 -0.639; C -1.148 -2.278 -1.240; H -4.620 -0.969 0.355; H -3.210 -1.286 1.377; H -3.642 -2.408 0.084; H -2.758 0.497 -0.307; H -3.159 -0.610 -1.610; H -0.084 -2.503 -1.334; H -1.583 -2.317 -2.249; H -1.600 -3.095 -0.662; C 3.287 0.055 2.126; C 2.741 -0.226 0.734; N 1.418 -0.810 0.706; C 1.367 -2.152 1.233; H 3.401 -0.861 2.709; H 4.270 0.528 2.063; H 2.621 0.722 2.678; H 2.720 0.710 0.167; H 3.448 -0.885 0.205; H 2.064 -2.821 0.706; H 0.363 -2.567 1.122; H 1.616 -2.199 2.300; C 1.643 3.552 0.269; C 0.568 2.652 0.864; N -0.085 1.775 -0.083; C -0.887 2.471 -1.060; H 2.418 2.960 -0.222; H 2.114 4.151 1.051; H 1.230 4.242 -0.468; H 1.018 2.040 1.652; H -0.184 3.285 1.362; H -0.291 3.121 -1.712; H -1.651 3.103 -0.582; H -1.404 1.760 -1.707"}}, {"species": "HF", "name": "hydrogen fluoride", "formula": "HF", "smiles": "F", "spin": "singlet"}, {"species": "AlF(NEtMe)2", "name": "bis(ethylmethylamido)fluoroaluminium", "formula": "C6H16AlFN2", "spin": "singlet", "starts_relaxed": {"by the learned potential": 48, "by DFT, until clearly higher": 3}, "in_PBE0-D3(BJ)": {"bonds_to_the_centre": [{"ligand": "F", "count": 1, "distances_Å": {"Al–F": 1.656}, "bond_order": 0.64, "relaxed_force_constant_N_per_m": 436, "ligand's_intrinsic_charge_e": -0.61}, {"ligand": "NEtMe", "count": 2, "distances_Å": {"Al–N": 1.765}, "bond_order": 0.87, "relaxed_force_constant_N_per_m": 396, "ligand's_intrinsic_charge_e": -0.38}], "angles_degrees": {"F–Al–N": [117], "N–Al–N": [126]}, "centre's_charge_e": {"intrinsic": 1.37, "Bader": 2.47}, "dipole_moment_D": 2.09, "highest_filled_level_eV": -6.15, "orbital_gap_eV": 5.76, "zero_point_energy_kJ_per_mol": 589.8, "entropy_at_298_K_J_per_mol_K": 483, "strongest_harmonic_infrared_bands_[cm⁻¹,km/mol]": [[834, 102], [1047, 214], [1223, 160], [2986, 313], [3117, 95]], "atoms_Å": "Al 0.000 0.000 0.000; F 0.579 -0.664 -1.403; C -2.931 2.055 1.391; C -1.494 2.246 0.929; N -1.093 1.377 -0.157; C -1.657 1.747 -1.437; H -3.089 1.034 1.749; H -3.640 2.238 0.581; H -3.172 2.744 2.203; H -0.823 2.091 1.779; H -1.351 3.293 0.623; H -2.749 1.647 -1.464; H -1.416 2.790 -1.686; H -1.252 1.116 -2.229; C 0.842 0.380 3.725; C -0.037 -0.466 2.816; N 0.534 -0.736 1.513; C 1.609 -1.704 1.538; H 1.037 1.355 3.274; H 1.805 -0.100 3.911; H 0.359 0.539 4.691; H -1.002 0.033 2.688; H -0.258 -1.421 3.315; H 1.283 -2.644 2.004; H 1.939 -1.935 0.524; H 2.486 -1.349 2.094"}}, {"species": "HNEtMe", "name": "ethylmethylamine", "formula": "C3H9N", "smiles": "CCNC", "spin": "singlet"}], "run_times": ["search over shapes, conformers and spins, with the learned potential OrbMol-v2, 4 runs (2 to 37 atoms): 10 to 404 s each on 4 vCPUs (AMD EPYC).", "PBE0-D3(BJ) relaxations and vibrations, in the DFT code (37 atoms): 279 s on 16 vCPUs (AMD EPYC).", "single points in four functionals, with PBE0's charges and bond orders, in the DFT code (37 atoms): 208 s on 16 vCPUs (AMD EPYC).", "PBE0-D3(BJ) relaxations and vibrations, in the DFT code, 2 runs (2 to 13 atoms): 4 to 25 s each on 4 vCPUs (AMD EPYC).", "single points in four functionals, with PBE0's charges and bond orders, in the DFT code, 2 runs (2 to 13 atoms): 9 to 39 s each on 4 vCPUs (AMD EPYC).", "PBE0-D3(BJ) relaxations and vibrations, in the DFT code (26 atoms): 362 s on 8 vCPUs (AMD EPYC).", "single points in four functionals, with PBE0's charges and bond orders, in the DFT code (26 atoms): 161 s on 8 vCPUs (AMD EPYC).", "CCSD(T) in a triple-zeta basis, and MP2 in a quadruple-zeta one, in the DFT code, 2 runs (26 to 37 atoms): 25 to 57 s each on one H200.", "CCSD(T) in a triple-zeta basis, and MP2 in a quadruple-zeta one, in the DFT code (2 atoms): 3 s on 4 vCPUs (AMD EPYC).", "CCSD(T) in a triple-zeta basis, and MP2 in a quadruple-zeta one, in the DFT code (13 atoms): 26 s on 8 vCPUs (AMD EPYC).", "search for the saddle point, with the learned potential OrbMol-v2 (39 atoms): 1,391 s on 4 vCPUs (Intel Xeon)."]}